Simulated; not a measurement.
{"formula": "EuIrGe2", "space_group": "Cmcm", "property": "magnetic moments under pressure", "method": {"name": "r²SCAN, from cells of slightly less and more volume with the shape and atoms relaxed, at 0 K", "program": "dft", "known_error": "In our tests of r²SCAN on three strongly magnetic metals, the net moment's fall with pressure was within 12% of the measured one in two of them, but three times too small in YFe₂, and in 29 crystals whose d ln m/d ln V was 1 or more, another meta-GGA found no magnetic order in half, and typically differed by a factor of two in the rest."}, "notes": ["The values leave out spin–orbit coupling.", "The remaining notes are on the crystal's structure and ground state.", "r²SCAN puts Eu's filled 4f levels too high, which narrows the gap of a compound of divalent Eu or closes it, and its volume can be 5% too small. It also binds trivalent Eu too weakly, by about 0.6 eV for each Eu atom beyond its usual error, in our test against measurement.", "r²SCAN can choose the wrong magnetic order in a metal."], "values": {"log_moment_slope_with_log_volume": 0.05, "hydrostatic_bulk_modulus_GPa": 97.7}, "structure": {"cell": {"a": 4.43, "b": 17.299, "c": 4.281}, "sites": [["Eu", "4c", 0, 0.1068, 0.25], ["Ir", "4c", 0, 0.3199, 0.25], ["Ge", "4c", 0, 0.4588, 0.25], ["Ge", "4c", 0, 0.7518, 0.25]], "relaxed_in": "r²SCAN", "starting_structure": "a calculated one from the Materials Project"}, "ground_state": {"method": "r²SCAN", "program": "dft", "energy_above_hull_meV_per_atom": 0, "magnetic_order": "antiferromagnetic"}, "notes_on_the_results": {"notes": ["With 2% less and more volume (steps of 0.02 in ln V), and the shape and atoms relaxed, in the same magnetic order, the pressure changes by +2.04 and −1.86 GPa, which is a bulk modulus of 97.7 GPa. Each 1% of volume changes a by 0.44%, b by 0.18% and c by 0.38%.", "The integral of the spin density's size, which is 1.76 μB per atom, changes by −0.10% when squeezed and by +0.11% when stretched, so d ln m/d ln V is 0.05."]}, "run_times": {"this_property": ["r²SCAN relaxation in a fixed cell, 9 runs (16 atoms, 294 k-points, spin-polarised): from 61 s (2 steps) to 2.4 min (5 steps) on 16 vCPUs (AMD EPYC), summing to 13 min."]}}